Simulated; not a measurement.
{"formula": "CaTa2O6", "space_group": "Pnma", "property": "the electronic and static permittivities, Born charges and optical vibrations at Γ", "method": {"name": "the dielectric response, starting from the crystal as relaxed in r²SCAN+D3", "program": "our DFT code", "run_in": "r²SCAN+D3", "as_run": ["Our DFT code calculated the response to a field and the vibrations at Γ by perturbation theory in r²SCAN+D3, for the relaxed crystal."], "by_quantity": ["birefringence: r²SCAN+D3, of the electrons alone, at long wavelengths; in size", "refractive index: r²SCAN+D3, of the electrons alone, at long wavelengths"], "in_general": "Perturbation theory gives the electronic permittivity and, except in most magnets, the Born charges. Where it can't take the ground state's functional, another stands in. Harmonic vibrations give the ions' part. Against measurements, r²SCAN's electronic permittivity was typically 5% off (HSE06's 2%), at worst 31% high or 66% low, and the top frequency 3%. Across 120 crystals, r²SCAN's static permittivity was typically 4% off below 20, and 21% above. Our DFT code gives the electrons' response and force constants. A repeat uses VASP. Our own scripts take slopes where runs give only forces or Berry phases, impose symmetry and sum rules, find the modes, and apply Gonze and Lee's formulas."}, "notes": ["Our DFT code calculated the response to a field and the vibrations at Γ by perturbation theory in r²SCAN+D3, for the relaxed crystal."], "values": {"electronic_permittivity": 4.57, "static_permittivity": 37.8, "refractive_index": 2.137, "birefringence": 0.181, "lowest_optical_vibration_at_Γ_in_cm⁻¹": 50, "highest_vibration_at_Γ_without_the_longitudinal_shift_in_cm⁻¹": 910, "highest_vibration_at_Γ_with_the_longitudinal_shift_in_cm⁻¹": 910}, "structure": {"cell": {"a": 11.063, "b": 7.485, "c": 5.34}, "sites": [["Ca", "4c", 0.042, 0.25, 0.0414], ["Ta", "8d", 0.1412, 0.5057, 0.5387], ["O", "4c", 0.1454, 0.25, 0.4473], ["O", "4c", 0.3781, 0.25, 0.1657], ["O", "8d", 0.0243, 0.5413, 0.2706], ["O", "8d", 0.2117, 0.0619, 0.8723]], "relaxed_in": "r²SCAN+D3", "starting_structure": "a measured one from the Crystallography Open Database"}, "notes_on_the_results": {"notes": ["Electronic permittivity ε∞, with the ions held: 4.68 along a, 4.89 along b and 4.12 along c, with a mean of 4.57. Well below the gap and above the vibrations, the mean gives a refractive index of 2.137, and the birefringence is 0.181.", "Born charges in e, as means over directions: Ca +2.62 (principal values +2.29, +2.40 and +3.16), Ta +6.89 (principal values +5.34, +7.41 and +7.92), O1 −2.92 (principal values −5.93, −1.59 and −1.24), O2 −2.90 (principal values −5.60, −1.77 and −1.32), O3 −2.55 (principal values −3.76, −2.21 and −1.68), O4 −2.74 (principal values −5.24, −1.79 and −1.18).", "Static permittivity, with the ions free and the cell held: 40.3 along a, 57.8 along b and 15.3 along c, with a mean of 37.8. Of the 33.2 that the ions add to the mean, 9.85 comes from the vibration at 128 cm⁻¹ (kinetic energy 63% Ta, 27% O and 10% Ca), 4.83 from that at 211 cm⁻¹ (52% O and 46% Ca) and 3.79 from that at 108 cm⁻¹ (65% Ta, 22% O and 13% Ca). The polar vibrations' mean frequency, weighted by what each adds and taken over inverse squares, is 161 cm⁻¹.", "Optical vibrations at Γ, without the longitudinal shift, run from 50 to 910 cm⁻¹, and number 105. The lowest one's kinetic energy is 93% Ta, and the highest one's 99% O. With the field that a long polar wave brings, the polar vibrations reach 899 cm⁻¹ at most, so the highest frequency is still the 910 of one that isn't polar."]}, "run_times": {"this_calculation": ["Our DFT code, r²SCAN+D3 DFPT Γ-point phonons, permittivity and Born charges with their ground state (36 atoms, 24 k-points, 128-point k-mesh for the field's response in a reduced basis): 13 min on 16 vCPUs (Intel Xeon)."]}}